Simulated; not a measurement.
{"material": "amorphous Al₀.₉Zn₀.₁O₁.₄₅ on monolayer WS₂", "family": "amorphous insulators on monolayer channels", "design": {"channel": "WS2", "host": "Al", "guest": "Zn", "share": 0.1, "nitrogen": 0}, "what": "one cell of amorphous Al₀.₉Zn₀.₁O₁.₄₅", "formula": "Al46Zn5O74", "method": "Quenched from the melt with the learned potential PET-MAD, which also gave the vibrations, and relaxed with its cell in r²SCAN (our DFT code). The gap with vibrations is from one snapshot, so its difference from the gap at rest is noisy. A gap is at Γ. It passes over one filled level for every 20 anions, and up to as many empty ones that are spread over fewer than ten atoms. Our DFT code is version 0.2.0, and VASP is version 6.6.1, in our patched build r10. PET-MAD gives forces in two ways, as the gradient of its energy and by a quicker direct prediction, which needn't agree with it. This cell was quenched with the gradient, and the glasses in the method's own check against measurements with the direct forces. The optical permittivity is from r²SCAN in VASP.", "check_against_measurements": {"summary": "This method failed its check, against 20 barriers for holes by photoemission on MoS₂ and WS₂ of one or more layers. A change of insulator was 1.31 eV off (root mean square), where 0.5 was allowed and predicting no change gives 1.28. The values were 1.0 eV off, and the worst, one each of TiO₂ and ZnO, 2.5 eV. Three changes of channel on silica were 0.95 eV off, against 0.57. Six conduction edges by internal photoemission were from 0.4 eV too low to 1.4 eV too high. These figures are from before hydrogen was tethered to the anions in the melt. The channel's gap, which the barrier for electrons subtracts, is unchecked, as are the density, the permittivity and the bonds.", "properties": {}}, "caveats": ["By our own rule, a cell is partly crystallised if its cations' strongest Bragg peak is over half a perfect crystal's. Glassy ones have 0.15 to 0.4 of it, and some lie between.", "The hybrid's gaps of these glasses can miss those of real films by about 2 eV either way. Silica's is 9.9 eV against a measured 8.9 (Afanas'ev and Stesmans, 2000)."], "quench_ps": 14.1, "partly_crystallised": false, "density_g_cm3": 3.218, "optical_permittivity_zz": 2.786, "gap_ev": {"r2scan": 4.126, "hse06": 5.272, "dielectric_dependent_pbe0": 7.125, "dielectric_dependent_pbe0_with_vibrations": 6.843}, "cations": {"Al": {"anions_around": 4.37, "median_bond_angstrom": 1.793}, "Zn": {"anions_around": 4.2, "median_bond_angstrom": 2.013}}, "largest_force_left_ev_angstrom": 0.049, "structure_from_learned_potential": {"lattice_angstrom": [[11.219, 0.0, 0.0], [0.0, 11.219, 0.0], [0.0, 0.0, 11.219]], "sites_fractional": [["O", 0.1265, 0.4018, 0.8973], ["O", 0.2542, 0.5909, 0.5246], ["O", 0.6674, 0.6103, 0.6804], ["O", 0.4944, 0.3054, 0.0746], ["Al", 0.0211, 0.3004, 0.1974], ["O", 0.303, 0.1887, 0.8131], ["Al", 0.1079, 0.0511, 0.7413], ["O", 0.6081, 0.1139, 0.1737], ["Al", 0.189, 0.2994, 0.7927], ["O", 0.0765, 0.4686, 0.4208], ["O", 0.9011, 0.3638, 0.2795], ["O", 0.9387, 0.1388, 0.424], ["Al", 0.6296, 0.366, 0.4089], ["O", 0.1107, 0.7901, 0.9263], ["Al", 0.9169, 0.0953, 0.0493], ["O", 0.4482, 0.6634, 0.9234], ["Al", 0.4022, 0.5303, 0.4515], ["Al", 0.1428, 0.6115, 0.4107], ["Al", 0.3373, 0.0274, 0.8624], ["Al", 0.0833, 0.115, 0.3899], ["Al", 0.1909, 0.4016, 0.0411], ["Zn", 0.9975, 0.5053, 0.8374], ["Al", 0.8093, 0.1592, 0.5011], ["Al", 0.5634, 0.5507, 0.2132], ["O", 0.1129, 0.9579, 0.417], ["Al", 0.3575, 0.241, 0.4038], ["Al", 0.611, 0.3901, 0.0041], ["O", 0.3311, 0.8681, 0.9108], ["Al", 0.1981, 0.5493, 0.6674], ["O", 0.5172, 0.2739, 0.3521], ["O", 0.607, 0.537, 0.0604], ["Al", 0.4979, 0.2174, 0.2064], ["O", 0.3689, 0.3825, 0.8811], ["O", 0.9289, 0.8101, 0.2755], ["Zn", 0.9367, 0.8146, 0.9222], ["O", 0.9876, 0.3307, 0.5625], ["Al", 0.5672, 0.8379, 0.2143], ["Al", 0.9455, 0.633, 0.5712], ["O", 0.3228, 0.8774, 0.4804], ["O", 0.5044, 0.7913, 0.7249], ["O", 0.2064, 0.6753, 0.2852], ["O", 0.8898, 0.3618, 0.8135], ["Al", 0.1941, 0.9231, 0.5654], ["Al", 0.8978, 0.8885, 0.6596], ["O", 0.5443, 0.9151, 0.5426], ["O", 0.8741, 0.9014, 0.5016], ["O", 0.0419, 0.7182, 0.4751], ["O", 0.2476, 0.2498, 0.0487], ["O", 0.0629, 0.2004, 0.7581], ["O", 0.8784, 0.7309, 0.6777], ["O", 0.2058, 0.389, 0.6624], ["Al", 0.7815, 0.0505, 0.7936], ["Al", 0.62, 0.6287, 0.5314], ["O", 0.7633, 0.3089, 0.4675], ["O", 0.9666, 0.245, 0.0571], ["O", 0.8207, 0.5899, 0.1592], ["O", 0.8153, 0.799, 0.0446], ["O", 0.8764, 0.6123, 0.8982], ["O", 0.2898, 0.5264, 0.0477], ["Al", 0.7136, 0.0517, 0.2691], ["O", 0.4604, 0.9208, 0.2961], ["Al", 0.3063, 0.6078, 0.1844], ["Al", 0.3751, 0.1426, 0.6514], ["Al", 0.4413, 0.9746, 0.4405], ["O", 0.2284, 0.0635, 0.6373], ["Al", 0.8561, 0.2929, 0.9477], ["Zn", 0.5813, 0.0327, 0.0068], ["O", 0.3514, 0.1732, 0.2527], ["Al", 0.5478, 0.6548, 0.7938], ["O", 0.1901, 0.2166, 0.4453], ["O", 0.7066, 0.0579, 0.428], ["O", 0.6392, 0.0107, 0.8461], ["O", 0.8995, 0.9449, 0.8097], ["O", 0.4342, 0.0191, 0.7333], ["O", 0.6101, 0.6924, 0.2453], ["O", 0.2249, 0.9756, 0.1322], ["Zn", 0.2931, 0.8558, 0.2553], ["O", 0.7285, 0.9348, 0.6609], ["Al", 0.9123, 0.4045, 0.4414], ["Al", 0.7567, 0.6509, 0.022], ["Al", 0.2334, 0.1333, 0.1585], ["Al", 0.3556, 0.5413, 0.8938], ["O", 0.8528, 0.5469, 0.4787], ["O", 0.826, 0.139, 0.9241], ["O", 0.5501, 0.8714, 0.0617], ["Al", 0.4051, 0.7918, 0.5951], ["Al", 0.4889, 0.3782, 0.7603], ["O", 0.1099, 0.4192, 0.1668], ["Al", 0.4311, 0.7917, 0.0056], ["O", 0.7621, 0.3613, 0.0528], ["O", 0.6742, 0.6924, 0.8859], ["Al", 0.9354, 0.2691, 0.6949], ["O", 0.9918, 0.9583, 0.0505], ["O", 0.4559, 0.5316, 0.7497], ["O", 0.0541, 0.931, 0.6512], ["Al", 0.3828, 0.2459, 0.9623], ["Al", 0.9902, 0.8554, 0.4091], ["O", 0.8429, 0.0538, 0.1795], ["Al", 0.5715, 0.9372, 0.7173], ["O", 0.4575, 0.2751, 0.6531], ["O", 0.2415, 0.6128, 0.8062], ["Al", 0.7814, 0.6569, 0.777], ["O", 0.7097, 0.8964, 0.2514], ["O", 0.3212, 0.3898, 0.4479], ["Zn", 0.7837, 0.6936, 0.3104], ["O", 0.172, 0.017, 0.8807], ["Al", 0.8575, 0.8897, 0.1635], ["O", 0.2591, 0.8112, 0.6747], ["O", 0.3668, 0.7454, 0.1391], ["O", 0.6634, 0.4389, 0.2707], ["Al", 0.1413, 0.9251, 0.0062], ["O", 0.4648, 0.6707, 0.516], ["O", 0.8287, 0.1524, 0.6656], ["Al", 0.2312, 0.7712, 0.8247], ["Al", 0.7082, 0.9012, 0.501], ["O", 0.0971, 0.1641, 0.2362], ["O", 0.4037, 0.1157, 0.4909], ["O", 0.0425, 0.5663, 0.6756], ["Al", 0.1615, 0.3602, 0.5063], ["O", 0.5631, 0.487, 0.4794], ["O", 0.4175, 0.54, 0.2787], ["O", 0.6087, 0.3546, 0.8562], ["O", 0.4194, 0.0938, 0.9818], ["O", 0.7037, 0.7438, 0.463], ["Al", 0.7973, 0.4402, 0.1884]]}, "structure_after_r2scan": {"lattice_angstrom": [[11.478, -0.224, -0.167], [-0.224, 11.27, -0.043], [-0.167, -0.043, 10.984]], "sites_fractional": [["O", 0.1174, 0.4024, 0.8987], ["O", 0.2474, 0.6195, 0.5549], ["O", 0.6589, 0.6141, 0.6786], ["O", 0.4912, 0.315, 0.086], ["Al", 0.0275, 0.3, 0.2029], ["O", 0.3119, 0.1895, 0.8044], ["Al", 0.1107, 0.0526, 0.7403], ["O", 0.6087, 0.1255, 0.1776], ["Al", 0.1968, 0.3052, 0.7988], ["O", 0.0879, 0.4753, 0.4337], ["O", 0.9102, 0.3694, 0.2765], ["O", 0.9517, 0.146, 0.4205], ["Al", 0.6434, 0.3708, 0.4056], ["O", 0.1099, 0.7955, 0.9385], ["Al", 0.9141, 0.0895, 0.0523], ["O", 0.4548, 0.6664, 0.9263], ["Al", 0.4308, 0.5213, 0.423], ["Al", 0.1513, 0.6216, 0.4219], ["Al", 0.343, 0.0268, 0.8608], ["Al", 0.0936, 0.1195, 0.3961], ["Al", 0.1965, 0.3981, 0.0398], ["Zn", 0.9847, 0.5006, 0.8476], ["Al", 0.827, 0.1694, 0.4992], ["Al", 0.5756, 0.546, 0.1932], ["O", 0.1133, 0.9609, 0.4174], ["Al", 0.3712, 0.2454, 0.4231], ["Al", 0.6064, 0.3776, 0.9989], ["O", 0.3349, 0.869, 0.9124], ["Al", 0.1826, 0.5524, 0.6828], ["O", 0.5228, 0.2788, 0.3657], ["O", 0.6165, 0.5291, 0.0388], ["Al", 0.498, 0.2212, 0.2149], ["O", 0.3385, 0.3862, 0.8713], ["O", 0.9178, 0.8049, 0.2806], ["Zn", 0.9398, 0.8308, 0.9383], ["O", 0.9754, 0.3333, 0.5691], ["Al", 0.5625, 0.8316, 0.2197], ["Al", 0.95, 0.6388, 0.5731], ["O", 0.3174, 0.8641, 0.4878], ["O", 0.4869, 0.7806, 0.7061], ["O", 0.2245, 0.6671, 0.2942], ["O", 0.8854, 0.3515, 0.8181], ["Al", 0.189, 0.9168, 0.568], ["Al", 0.8959, 0.8882, 0.6601], ["O", 0.5598, 0.9294, 0.5354], ["O", 0.8745, 0.9028, 0.4985], ["O", 0.0474, 0.7257, 0.4774], ["O", 0.2545, 0.249, 0.0412], ["O", 0.0713, 0.2009, 0.76], ["O", 0.8771, 0.7297, 0.6756], ["O", 0.2055, 0.3983, 0.6639], ["Al", 0.7775, 0.0381, 0.7887], ["Al", 0.6107, 0.6417, 0.5297], ["O", 0.7731, 0.3141, 0.4601], ["O", 0.9587, 0.2422, 0.0659], ["O", 0.8217, 0.584, 0.1561], ["O", 0.8147, 0.7979, 0.0487], ["O", 0.8602, 0.6009, 0.896], ["O", 0.2945, 0.5255, 0.0474], ["Al", 0.7114, 0.0585, 0.2698], ["O", 0.458, 0.9103, 0.3006], ["Al", 0.3149, 0.607, 0.1847], ["Al", 0.366, 0.1343, 0.646], ["Al", 0.4377, 0.9603, 0.4483], ["O", 0.2238, 0.0593, 0.6333], ["Al", 0.8533, 0.2812, 0.9514], ["Zn", 0.5805, 0.0365, 0.0007], ["O", 0.3545, 0.1839, 0.2606], ["Al", 0.5457, 0.6596, 0.7922], ["O", 0.2013, 0.2243, 0.4565], ["O", 0.722, 0.0686, 0.429], ["O", 0.6343, 0.0038, 0.8374], ["O", 0.8985, 0.9438, 0.8134], ["O", 0.4322, 0.017, 0.7281], ["O", 0.6199, 0.6897, 0.2262], ["O", 0.2321, 0.9831, 0.1377], ["Zn", 0.2968, 0.8581, 0.248], ["O", 0.7334, 0.9249, 0.6614], ["Al", 0.9202, 0.4095, 0.4424], ["Al", 0.756, 0.6481, 0.0181], ["Al", 0.2384, 0.1425, 0.1621], ["Al", 0.3563, 0.546, 0.8956], ["O", 0.8656, 0.5555, 0.463], ["O", 0.8202, 0.1293, 0.9256], ["O", 0.5516, 0.8783, 0.0662], ["Al", 0.3598, 0.7455, 0.5921], ["Al", 0.4532, 0.3728, 0.7476], ["O", 0.1242, 0.4124, 0.1711], ["Al", 0.4347, 0.7956, 0.0049], ["O", 0.7549, 0.351, 0.0443], ["O", 0.6744, 0.7046, 0.8822], ["Al", 0.9415, 0.2642, 0.7024], ["O", 0.0052, 0.9744, 0.0453], ["O", 0.4555, 0.5281, 0.7549], ["O", 0.0495, 0.931, 0.6525], ["Al", 0.3947, 0.2512, 0.9548], ["Al", 0.989, 0.8596, 0.411], ["O", 0.8342, 0.0407, 0.1759], ["Al", 0.5615, 0.9304, 0.703], ["O", 0.4261, 0.2814, 0.621], ["O", 0.2415, 0.6194, 0.8174], ["Al", 0.7762, 0.663, 0.7744], ["O", 0.6972, 0.9014, 0.2693], ["O", 0.3278, 0.405, 0.4387], ["Zn", 0.7938, 0.6722, 0.3248], ["O", 0.1834, 0.0167, 0.8778], ["Al", 0.8284, 0.8798, 0.1815], ["O", 0.2403, 0.8116, 0.6832], ["O", 0.3711, 0.746, 0.1384], ["O", 0.6683, 0.4345, 0.2596], ["Al", 0.1449, 0.9365, 0.0092], ["O", 0.457, 0.6613, 0.4986], ["O", 0.8354, 0.1468, 0.6654], ["Al", 0.2229, 0.7757, 0.8351], ["Al", 0.7124, 0.9075, 0.4933], ["O", 0.1059, 0.1681, 0.2392], ["O", 0.3973, 0.1018, 0.4867], ["O", 0.033, 0.5676, 0.6861], ["Al", 0.1836, 0.3714, 0.5025], ["O", 0.5801, 0.4939, 0.4691], ["O", 0.4347, 0.5353, 0.2596], ["O", 0.5457, 0.3154, 0.8639], ["O", 0.425, 0.099, 0.9819], ["O", 0.6995, 0.7464, 0.4594], ["Al", 0.8016, 0.4341, 0.1823]]}, "run_times": ["r²SCAN and HSE06 on the channel in our DFT code, 2 runs (3 to 12 atoms): 22 to 28 s each on 16 vCPUs (AMD EPYC, Intel Xeon).", "melt and quench of the film with PET-MAD, 16 runs (149 atoms): 845 to 3,243 s each on 4 vCPUs (AMD EPYC, Intel Xeon).", "relaxation of the sheet on the film with PET-MAD and D3, 16 runs (185 atoms): 452 to 925 s each on 4 vCPUs (AMD EPYC).", "r²SCAN+rVV10 relaxation of the stack in our DFT code, 16 runs (185 atoms): 41 to 260 s each on 16 vCPUs (AMD EPYC, Intel Xeon).", "melt, quench and vibrations of the glass with PET-MAD, on its energy's gradient, 6 runs (125 atoms): 4,056 to 4,345 s each on 4 vCPUs (AMD EPYC).", "r²SCAN relaxation of the glass in our DFT code, 6 runs (125 atoms): 143 to 353 s each on 16 vCPUs (AMD EPYC, Intel Xeon).", "levels of the glass in our DFT code, once with HSE06 and twice with dielectric-dependent PBE0, 6 runs (125 atoms): 136 to 232 s each on 16 vCPUs (AMD EPYC, Intel Xeon)."]}